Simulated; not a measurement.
{"formula": "Pt2ZnAl2", "space_group": "P-3m1", "property": "surface energy and work function", "of": {"face": "(0 0 0 1)", "termination": "Al, with Pt at 0.90 Å beneath it as cut"}, "method": {"name": "r²SCAN on a slab", "program": "dft", "known_error": "In our r²SCAN tests, work functions were 0.2 eV too low on average and up to 0.7 (37 faces of 16 crystals), and five elements' mean surface energies within 21% of measurement; compounds' are untested."}, "notes": ["The surface stress is rough: in our test on one face of a metal, it went from 0.8 to 1.9 N/m with the mesh and the thickness.", "The cut breaks 19.7 Al–Al (2.90 Å) and 13.1 Pt–Al (2.49 Å) bonds per nm², for the two new faces together.", "The slab is bare and stoichiometric. A learned potential (PET-OMat) chose its cut and starting positions, from which r²SCAN relaxed it. A reconstruction may have been missed, and no other thickness was tried.", "The values leave out spin–orbit coupling."], "structure": {"cell": {"a": 4.198, "c": 5.225}, "sites": [["Pt", "2d", "1/3", "2/3", 0.1757], ["Zn", "1a", 0, 0, 0], ["Al", "2d", "1/3", "2/3", 0.6517]], "relaxed_in": "r²SCAN", "starting_structure": "a calculated one from the Alexandria database", "slab": {"atoms": 15, "thickness_A": 15.7, "surface_cell": {"a": 4.2, "b": 4.2, "gamma": 120.0}}}, "values": {"surface_energy_J_per_m2": 1.56, "work_function_eV": 4.58, "tensile_surface_stress_averaged_over_directions_N_per_m": 1.4, "outer_atoms_move_out_from_slab_middle_A": {"Al": -0.13}}, "ground_state": {"method": "r²SCAN", "program": "dft", "energy_above_hull_meV_per_atom": 20, "magnetic_order": "none"}, "run_times": {"this_property": ["The learned potential PET-OMat, first guess at the structure, which DFT may not use (5 atoms): 7 s on 4 vCPUs (AMD EPYC).", "The learned potential PET-OMat, screening and relaxations of candidate slabs, 3 runs (at most 112 atoms): from 25 s (1 face) to 2.6 min (13 faces) on 16 vCPUs, summing to 3.6 min.", "r²SCAN relaxation in a fixed cell, 4 runs (cell with vacuum): from 7 s (15 atoms, 81 k-points, 4 steps) to 1.7 min (40 atoms, 36 k-points, 6 steps) on 16 vCPUs (Intel Xeon), summing to 3.2 min.", "r²SCAN single point, 4 runs: from 39 s (10 atoms, 1,404 k-points) to 75 s (40 atoms, 78 k-points, cell with vacuum) on 16 vCPUs (Intel Xeon), summing to 3.6 min.", "r²SCAN single point, 4 runs: from 14 s (5 atoms, 13×13×13 k-mesh) to 2.0 min (5 atoms, 3,718 k-points) on 4 vCPUs (Intel Xeon), summing to 3.7 min.", "Together these used 3.0 vCPU-hours.", "These runs were for 4 cuts of its faces together."]}}